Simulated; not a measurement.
{"formula": "LaCoRhGe2", "space_group": "I-4m2", "property": "electric field gradients and quadrupole couplings", "method": {"name": "r²SCAN", "program": "dft", "known_error": "In our tests on 74 crystals, none a known magnet or with a U, 83 quadrupole couplings lay typically 10% from the measured ones, but small ones can be far off, and in four salts with nearly degenerate d orbitals Fe's Mössbauer splittings were mostly 1.6 to 3 times too large."}, "notes": ["The gradients are for atoms at rest. Vzz is the tensor's principal value of largest size. A coupling is the size of eQVzz/h, for the isotope's tabulated quadrupole moment Q (Stone, IAEA, INDC(NDS)-0833, 2021).", "The gradients are those of the magnetic state, whose order, uneven filling of the orbitals or slight distortion can give a site a gradient or an asymmetry that the structure's symmetry forbids. Where it makes a site's atoms differ, the largest is given. An NQR line leaves out the hyperfine field of that order, which would split it.", "The remaining notes are on the crystal's structure and ground state.", "r²SCAN puts the magnetic metals Cr, Fe and Co too low in energy beside many of their compounds, so one that has been made can seem unstable, most of all where that element is among its competing phases.", "r²SCAN can give a metal moments that are too large, or that the real one lacks, and can choose the wrong order."], "caution": "Some of these results are doubtful; see the notes after them.", "structure": {"cell": {"a": 4.222, "c": 10.215}, "sites": [["La", "2a", 0, 0, 0], ["Co", "2c", 0, 0.5, 0.25], ["Rh", "2d", 0, 0.5, 0.75], ["Ge", "4e", 0, 0, 0.3661]], "relaxed_in": "r²SCAN", "starting_structure": "a calculated one from the Alexandria database"}, "values": {"sites": {"La": {"Vzz_1e21_V_per_m2": -6.31, "asymmetry": 0.05, "isotope": "139La", "quadrupole_coupling_size_MHz": 31.4, "highest_NQR_line_MHz": 6.73}, "Co": {"Vzz_1e21_V_per_m2": -0.69, "asymmetry": 0.33, "Vzz_axis": "along c", "isotope": "59Co", "quadrupole_coupling_size_MHz": 6.97, "highest_NQR_line_MHz": 1.48}, "Rh": {"Vzz_1e21_V_per_m2": -1.38, "asymmetry": 0.08}, "Ge": {"Vzz_1e21_V_per_m2": 8.22, "asymmetry": 0.41, "isotope": "73Ge", "quadrupole_coupling_size_MHz": 39.0, "highest_NQR_line_MHz": 6.4}}}, "ground_state": {"method": "r²SCAN", "program": "dft", "energy_above_hull_meV_per_atom": 13, "magnetic_order": "antiferromagnetic"}, "notes_on_the_results": {"notes": ["By Löwdin's projections, Co's d orbitals hold 7.86 electrons, and dxy + dx²−y² − (dxz + dyz)/2 − dz² is −0.09, with z along the axis of Vzz. These counts move charge from anions to cations, so they compare only between sites with like neighbours, and to about 0.03 electron. A positive imbalance makes Vzz more positive, but uneven p orbitals, which aren't counted, often outweigh it.", "At La, Rh and Ge, a coarser mesh of k-points may change the gradient by up to a quarter, or by 0.04 × 10²¹ V/m² where it is small."]}, "run_times": {"this_property": ["r²SCAN single point with electric field gradients, 2 runs (10 atoms, spin-polarised): 1.9 min (1,024 k-points) and 3.6 min (2,160 k-points) on 16 vCPUs (AMD EPYC).", "r²SCAN single point (10 atoms, 576 k-points, spin-polarised): 89 s on 16 vCPUs (AMD EPYC).", "Together these used 1.9 vCPU-hours."]}}